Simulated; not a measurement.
{"property": "binding of a point defect to a dislocation", "host": "GaAs", "host_structure": "zinc-blende", "dislocation": "perfect 60° dislocation", "burgers_vector": "1/2⟨110⟩, 4.01 Å long", "line": "⟨110⟩", "glide_plane": "{111}", "core": "Ga core", "form": "glide set, with a 5/7 ring and a single period (rings as seen along the line)", "defect": "As in place of Ga", "series": ["Substitutes for Ga, and its vacancy, at the perfect 60° dislocation (Ga core) in GaAs, by defect", "As in place of Ga at the dislocations of GaAs, by dislocation"], "definition": "The defect's energy in the perfect crystal less that at its best place found at the core, each over the same cell without it, so that a positive value means attraction. The defect is defined by the atoms added and removed, and may take any shape. The main value has the Fermi level at the middle of each method's own gap, and on each side the charge that HSE06 makes stable there, among those found. The cores' own bands keep their filling.", "cell": "A periodic cell of 576 atoms, 16.0 Å long along the line, has two straight dislocations of opposite sign. Each lies 20 Å from the nearest other, and the cell was strained to cancel its mean stress, except along the line. They were begun undissociated, and the cell is too small for widely split partials. The two cores are chemically unlike, and can carry opposite charges, which shifts each one's electrostatic potential. One dislocation takes the defect.", "method": "Plane-wave PAW DFT in our DFT code, at 0 K, with no vibrations or spin–orbit coupling. Every run has a cutoff of 330 eV (the middle of its fade, and below the program's default for many elements), with our DFT code's larger frozen core for As, and Gaussian smearing of 0.01 eV. r²SCAN relaxed the structures, at its own lattice. The values in HSE06 and a dielectric-dependent r²SCAN hybrid (8.6% exact exchange, which is 1/ε∞ in r²SCAN) are single points on those. Each supercell's energy follows our DFT code's search for lower electronic states, magnetic ones included. The reference is a perfect supercell of 576 atoms with the same length along the line. Forces are under 0.02 eV/Å, at the k-point (¼, ¼, ¼). Charged cells have Kumagai and Oba's correction, with r²SCAN's static permittivity (a mean of 13.7), and the two cells are aligned by the potential at the atoms farthest from the cores. A charge counts only where our own test finds its carriers bound to the defect, and not spread through the cell or along a core. A carrier that only a hybrid's own relaxation would trap is missed.", "search": "At the core the learned potential PET-MAD made 56 relaxations, from unlike sites and from random leaps. At each charge of the main search another learned potential relaxed 36 starts. DFT relaxed 18 structures: the lowest of those and some sites picked for their strain or bonding, and at other charges its own lowest and some with a bond opened. The perfect crystal was searched likewise, with 15 in DFT.", "known_errors": "This kind of calculation missed its small check against measurements. In Si, r²SCAN binds neutral O 44% and neutral B 90% more strongly than measured, and neutral Au 53% more weakly, though measurements average over sites. A weaker check of sites, mostly against images of nitride alloys, passed with 9 of 10: in eight cases in GaN, AlN and diamond (four from one experiment) r²SCAN puts the solute on the observed side of the core, as its size alone would, and in GaN it picks the dislocation that gathers more Al, but not the one that gathers more Mg. Binding energies in other hosts, and the charge levels, are unchecked. In 15 repeats, a cell with 1.8 times the atoms changed r²SCAN's binding by 0.025 eV (3%) on average, and by up to 0.08 eV (20%) for a charged dopant in GaAs. In 5, a longer line changed it by 0.016 eV (1%) on average. In 29 random cases, two searches from different seeds, one twice as wide and neither with exchanges of atoms, gave main values within 0.05 eV in 25. For a vacancy and an interstitial in SiC they differed by 0.6 and 0.7 eV (19 and 66%). In 6 cases the energy at some charge differed by over 0.1 eV, so the other charges and the levels are less sure. On 67 bindings in 14 semiconductors, r²SCAN in VASP differed by 0.024 eV (2%) on average, and at most by 0.18 eV (43%), for Cu in InP. That leaves out five in which VASP ended in another spin state, and those in which it gave no value. In 58 tests of r²SCAN, PBEsol and RPBE on small cells, these settings gave forces within 0.5% of those at 600 eV with the default cores.", "charge": {"at_the_core": 0, "in_the_perfect_crystal": 1}, "binding_energy_eV": {"r²SCAN": 2.31, "HSE06": 2.39, "dielectric-dependent r²SCAN hybrid": 2.4}, "agreement": "All find attraction. They span 0.09 eV, or 4% of their mean size.", "by_charge": {"+2": {"r²SCAN at the core": "leaves holes in a band", "r²SCAN in the perfect crystal": "4 As at 2.49 Å, 0.0 μB"}, "+1": {"r²SCAN at the core": "not calculated", "r²SCAN in the perfect crystal": "4 As at 2.55–2.56 Å, 1.0 μB"}, "0": {"r²SCAN at the core": "2 As + 2 Ga at 2.41–2.90 Å, 0.0 μB", "r²SCAN in the perfect crystal": "4 As at 2.60–2.61 Å, 0.0 μB", "binding_eV": {"r²SCAN": 2.44, "HSE06": 2.56}}, "−1": {"r²SCAN at the core": "2 As + 2 Ga at 2.43–2.73 Å, 1.0 μB, but not stable while the clean core is neutral, so the core itself may hold these carriers", "r²SCAN in the perfect crystal": "3 As at 2.51–2.53 Å, 1.0 μB, and metastable, as freeing carriers to a band gains 0.60 eV"}, "−2": {"r²SCAN at the core": "2 Ga + 1 As at 2.39–2.49 Å, 0.0 μB, but not stable while the clean core is neutral, so the core itself may hold these carriers", "r²SCAN in the perfect crystal": "4 As at 2.53–3.12 Å, 0.0 μB, and metastable, as freeing carriers to a band gains 1.17 eV"}}, "charge_levels": {"about": "Transitions between the charges that count, in eV above the perfect crystal's valence edge, so with no shallow, hydrogen-like ones. HSE06 has only the charges that r²SCAN makes stable in or near its gap, at the core or in the crystal. The core's are given only within the window in which the clean core stays neutral, as judged by the clean array's bands and by opening or forming a bond to trap two carriers, with like trials of one.", "r²SCAN": {"crystal's_gap": 0.96, "in_the_perfect_crystal": {"+2/+1": 0.22, "+1/0": 0.61}, "window": [0.16, 0.72], "at_the_core": "none found", "binding_eV_with_the_Fermi_level_at_the_window's_ends": [1.94, 2.44]}, "HSE06": {"crystal's_gap": 1.36, "in_the_perfect_crystal": {"+2/+1": 0.5, "+1/0": 0.86}, "window": [0.17, 1.08], "at_the_core": "none found", "binding_eV_with_the_Fermi_level_at_the_window's_ends": [1.55, 2.56]}}, "by_place": {"about": "r²SCAN's binding at each unlike place that it relaxed, with the charge 0 there and in the perfect crystal.", "columns": ["x from the core's middle (Å)", "y", "the clean site's volume (% over the crystal's)", "nearest atoms", "binding (eV)"], "rows": [[-0.1, 0.9, 16.6, "2 As + 2 Ga at 2.41–2.90 Å", 2.44], [-0.1, 1.0, 16.6, "2 As + 2 Ga at 2.44–2.76 Å", 2.14], [2.0, 0.8, -1.6, "3 As + 1 Ga at 2.47–2.81 Å", 1.22], [1.7, 4.1, -6.6, "4 As at 2.45–2.73 Å", 0.19], [-9.5, -9.4, 0.2, "4 As at 2.57–2.63 Å", 0.07, "between the dislocations"]]}, "structures_in_r²SCAN": {"about": "Of the main states. Atoms are given in Å from the guest, with z along the line, and at the core y normal to {111}. The crystal's nearest neighbours are 2.45 Å apart. A Löwdin charge depends on its basis, and suits only a comparison of the two places.", "clean_core": {"period_ang": 4.01, "in_8.02_ang_of_line": {"rings_of_3_4_5_or_7_atoms": {"5": 2, "7": 6}, "atoms_without_their_four_usual_neighbours": {"Ga bonded to 2 As and 1 Ga": 2, "Ga bonded to 3 As and 1 Ga": 2}}, "shortest_and_longest_bonds_ang": {"Ga–As": [2.38, 2.65], "Ga–Ga": [2.42, 2.42]}, "least_and_greatest_bond_angle_deg": [93, 143]}, "at_the_core": {"ang_from_the_core's_middle": 0.9, "side": "the extra half-plane's (compressed)", "clean_site's_Voronoi_volume_percent_over_the_crystal's": 16.6, "clean_site's_neighbours": {"As": 2, "Ga": 1}, "electron's_potential_energy_at_the_clean_site_over_the_far_atoms'_eV": -0.15, "nearest_atoms": "2 As + 2 Ga at 2.41–2.90 Å", "ang_off_its_site": 0.88, "host_atoms_that_moved_over_0.3_bonds": 0, "Lowdin_charge_e": 0.07, "moment_added_to_the_cell_muB": 0.0, "atoms": ["As 0.00 0.00 0.00", "As -0.46 2.36 0.07", "As -2.04 -1.15 0.63", "Ga 2.20 -0.12 1.37", "Ga 0.03 -0.07 -2.90", "Ga 2.39 -0.21 -2.57", "As 3.28 -1.22 -0.55", "Ga 1.83 3.11 -0.21", "Ga -3.31 -0.39 -1.44", "Ga -1.34 -3.59 0.93", "Ga -1.56 3.06 -1.98", "As 2.81 2.20 1.78", "Ga -1.59 3.05 2.12", "As -2.02 -1.23 -3.35", "Ga -3.25 -0.32 2.60", "As 2.87 2.18 -2.22", "As 0.04 -4.29 -1.00"]}, "in_the_perfect_crystal": {"nearest_atoms": "4 As at 2.55–2.56 Å", "ang_off_its_site": 0.0, "host_atoms_that_moved_over_0.3_bonds": 0, "Lowdin_charge_e": 0.22, "moment_added_to_the_cell_muB": 1.0, "guest's_Hirshfeld_moment_muB": 0.07, "charge_correction_eV": 0.05, "atoms": ["As 0.00 0.00 0.00", "As 0.00 2.55 0.00", "As 1.21 -0.85 2.08", "As 1.21 -0.85 -2.08", "As -2.41 -0.85 0.00", "Ga -0.02 0.02 4.04", "Ga -0.02 0.02 -4.05", "Ga -1.18 3.29 -2.04", "Ga -1.18 3.29 2.04", "Ga 1.16 -3.32 2.00", "Ga 1.16 -3.32 -2.00", "Ga -2.31 -3.32 0.00", "Ga -3.50 0.02 2.04", "Ga -3.50 0.02 -2.04", "Ga 2.36 3.29 0.00", "Ga 3.52 0.02 -2.00", "Ga 3.52 0.02 2.00"]}}, "run_times": ["r²SCAN relaxation of the host alone in the dipole's cell, with a search for lower electronic states, in our DFT code (576 atoms): 45 s on one H200.", "a search of a defect's sites and shapes, with the learned potential PET-MAD, 2 runs (576 atoms): 210 to 310 s each on 16 vCPUs (Intel Xeon).", "r²SCAN relaxation of the defect in the dipole's cell, with a search for lower electronic states, in our DFT code, 18 runs (576 atoms): 50 to 134 s each on one H100.", "relaxations with a learned potential, and not DFT, 9 runs (576 atoms): 4 to 14 s each on one shared H100.", "HSE06 single point of the defect in the dipole's cell, with a search for lower electronic states, in our DFT code, 2 runs (576 atoms): 100 to 101 s each on one H100.", "HSE06 single point of the host alone in the dipole's cell, with a search for lower electronic states, in our DFT code (576 atoms): 92 s on one H200.", "r²SCAN relaxation of carriers that the clean core traps, in the dipole's cell, with a search for lower electronic states, in our DFT code, 5 runs (576 atoms): 67 to 129 s each on one H100.", "r²SCAN relaxation of carriers that the clean core traps, in the dipole's cell, with a search for lower electronic states, in our DFT code (576 atoms): 73 s on one H200.", "dielectric-dependent r²SCAN hybrid single point of the defect in the dipole's cell, with a search for lower electronic states, in our DFT code (576 atoms): 129 s on one H100.", "dielectric-dependent r²SCAN hybrid single point of the host alone in the dipole's cell, with a search for lower electronic states, in our DFT code (576 atoms): 111 s on one H200.", "r²SCAN relaxation of the host alone in the perfect supercell, with a search for lower electronic states, in our DFT code (576 atoms): 41 s on one H100.", "r²SCAN relaxation of the defect in the perfect supercell, with a search for lower electronic states, in our DFT code, 15 runs (576 atoms): 45 to 145 s each on one H100.", "HSE06 single point of the defect in the perfect supercell, with a search for lower electronic states, in our DFT code, 3 runs (576 atoms): 94 to 108 s each on one H100.", "HSE06 single point of the host alone in the perfect supercell, with a search for lower electronic states, in our DFT code (576 atoms): 87 s on one H200.", "dielectric-dependent r²SCAN hybrid single point of the defect in the perfect supercell, with a search for lower electronic states, in our DFT code (576 atoms): 126 s on one H100.", "dielectric-dependent r²SCAN hybrid single point of the host alone in the perfect supercell, with a search for lower electronic states, in our DFT code (576 atoms): 114 s on one H200."]}